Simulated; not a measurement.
{"fragment": "SiBr4", "formula": "SiBr4", "face": "tetragonal MoSi₂(110)", "about": "Part of a network of reactions for the thermal atomic layer deposition of MoSi2 on itself. The slab was cut from the crystal at rev-vdW-DF2's lattice (a = 3.215, c = 7.867 Å), and is 6.8 Å thick, with its lowest 50% of atoms held and Mo and Si outermost. In rev-vdW-DF2 its surface energy is 8% above that of the lowest face that was tried, (112), at chemical potentials midway between those of the film's equilibria with its two neighbouring solids. In rev-vdW-DF2's tests of this slab with Cl, CO and an adatom, a finer k-mesh than the energies' moved an energy of adsorption by up to 0.005 eV (0.2%), a wider cell (where the site was the same) by 0.007 eV (0.3%), and more held layers by 0.04 eV (2.1%), where the percentages are of those energies' mean size. The film is taken to be this form of the crystal, though it may grow in another, or be amorphous.", "method": "Plane-wave PAW DFT. rev-vdW-DF2 made the structures and vibrations, from starts that learned potentials proposed, and r²SCAN+rVV10, optB88-vdW and RPBE are single points on those structures. optB88-vdW is close kin to rev-vdW-DF2, so their agreement shows little, and RPBE has no dispersion, so it binds large fragments too weakly. A star marks what is adsorbed. Each fragment is alone in its cell on a clean face, where a film that grows is crowded and rough. Energies are electronic, with no zero-point energy unless they say so. The slab is Mo28Si56, with its lowest 42 atoms held, in a cell of 1.25 nm² by 25 Å, with a dipole correction. Its k-mesh is 2×2 shifted for structures and 3×3 for energies, which are extrapolated from a Gaussian smearing of 0.2 eV. Each energy had a search for lower electronic states. rev-vdW-DF2's also tested for a magnet, and the other methods have spin only where it found one. Free molecules and solids were relaxed in rev-vdW-DF2 too, in cells and meshes of their own, and each method has one cutoff for them and the slab. Atoms count as bonded within 1.22 times the sum of their covalent radii plus 0.1 Å, and hollows of different stacking aren't told apart. Wavenumbers are with the slab held still, so by the reduced mass the stretch of a bond to one of its atoms is too low, by up to about half where that atom is much the lighter.", "search": "The learned potential PET-MAD relaxed 112 starts, which were made by bringing the free molecule down onto the face, and as that could put its centre on the slab, 72 more that were docked. It then tried 96 changes to the lowest. Another learned potential relaxed 144 more starts. DFT relaxed 2 of the proposed structures.", "known_errors": ["Against 9 binding energies of H, O and small molecules on Ru, Rh and Ir, derived from measurements, the mean absolute error was 0.33 eV (29% of the mean size) in rev-vdW-DF2, 0.49 (43%) in r²SCAN+rVV10, 0.33 (29%) in optB88-vdW and 0.29 (25%) in RPBE. In rev-vdW-DF2, all of them were too strong. RPBE's error is mostly that of NH₃ and two alkanes, which it binds too weakly or not at all. In rev-vdW-DF2, 7 differences between them of over 0.2 eV (0.61 on average) were 25% off, and 100% had the right sign. So rev-vdW-DF2 missed our pass mark (0.2 eV and 25%, with differences under 50% off and 85% right in sign). Trends between faces are barely tested. No measured case had a halogen, a precursor or a large ligand, or was on Mo or a compound.", "A random 75 early fragments were searched again, about three times as hard and from another seed. In rev-vdW-DF2 that found a state over 0.1 eV lower (3% of a mean formation energy) in 6 of them, by at most 0.8 eV. The larger ones among them had had about 50 to 65 starts on PET-MAD, where later ones have 112."], "adsorption_energy_eV": {"reaction": "SiBr4(g) → SiBr4*", "rev-vdW-DF2": -2.52, "r²SCAN+rVV10": -2.35, "optB88-vdW": -2.55, "RPBE": -0.96, "range": "1.59 eV, 76% of their mean size (0.20 eV without RPBE)", "signs": "agree"}, "formation_energy_eV": {"reaction": "4 HBr(g) + SiH4(g) → SiBr4* + 4 H2(g)", "rev-vdW-DF2": -5.51, "r²SCAN+rVV10": -5.48, "optB88-vdW": -5.64, "RPBE": -3.59, "range": "2.05 eV, 41% of their mean size (0.16 eV without RPBE)", "signs": "agree"}, "desorption": {"about": "Whole, by detailed balance with an ideal gas, assuming that every collision sticks with no barrier, on 15 sites a nm². It may react sooner. The adsorbate's atoms vibrate harmonically on a rigid slab, with imaginary modes and those under 50 cm⁻¹ raised to that, which understates the entropy of what is loosely bound.", "°C": [200, 300, 400], "rev-vdW-DF2_zero_point_change_on_adsorbing_eV": -0.01, "free_energy_of_adsorption_at_10_Pa_eV": {"rev-vdW-DF2": [-1.27, -1.03, -0.78], "r²SCAN+rVV10": [-1.1, -0.86, -0.61], "optB88-vdW": [-1.31, -1.06, -0.82], "RPBE": [0.29, 0.53, 0.77]}, "log10_rate_constant_per_s": {"rev-vdW-DF2": [-9.9, -5.4, -2.3], "r²SCAN+rVV10": [-8.1, -3.9, -1.0], "optB88-vdW": [-10.3, -5.8, -2.6], "RPBE": [6.7, 8.3, 9.4], "range": [17.0, 14.1, 12.0], "range_without_RPBE": [2.2, 1.9, 1.6]}}, "in_rev-vdW-DF2": {"bonded": "Br to 1 Mo (×3); Si to 1 Si", "bonds_to_the_slab_Å": {"Br1–Mo(s)": [2.66], "Si2–Si(s)": [2.53], "Br3–Mo(s)": [2.68], "Br4–Mo(s)": [2.66]}, "own_bonds_Å": {"Br1–Si2": 2.54, "Si2–Br3": 2.53, "Si2–Br4": 2.55, "Si2–Br5": 2.29}, "bader_charge_e": -0.82, "bader_charges_e": {"Br1": -0.49, "Si2": 1.25, "Br3": -0.5, "Br4": -0.49, "Br5": -0.6}, "work_function_eV": {"clean": 4.45, "with_it": 5.07}, "d_band_centre_of_the_bonded_atoms_when_clean_eV": -0.11, "largest_move_of_a_slab_atom_Å": 0.2, "wavenumbers_cm-1": "34 38 41 45 49 93 95 106 122 137 140 156 235 236 398", "poses_and_their_eV_above_it_on_the_structures_mesh": [["Br to 1 Mo (×3); Si to 1 Si", 0.0], ["Br to 1 Mo (×2); Si to 1 Si", 0.67]], "structure_Å": "Br1 0.00 0.00 2.61; Si2 1.60 1.97 2.72; Br3 4.09 1.50 2.64; Br4 0.84 4.40 2.60; Br5 1.57 1.98 5.01; Mo(s) -0.15 -0.03 -0.05; Si(s) 1.56 1.98 0.20; Mo(s) 4.18 1.48 -0.04; Mo(s) 0.72 4.49 -0.05"}, "run_times": ["a search for a fragment's poses with the learned potential PET-MAD (89 atoms): 972 s on 16 vCPUs (AMD EPYC).", "relaxations with a learned potential, and not DFT (89 atoms): 12 s on one shared H100.", "rev-vdW-DF2 relaxation of a slab, 3 runs (84 to 89 atoms): 23 to 48 s each on 16 vCPUs (AMD EPYC, Intel Xeon).", "rev-vdW-DF2 single point on a slab, with a search for lower electronic states, 3 runs (84 to 89 atoms): 23 to 410 s each on 16 vCPUs (AMD EPYC).", "r²SCAN+rVV10 single point on a slab, with a search for lower electronic states, 2 runs (84 to 89 atoms): 89 to 98 s each on 16 vCPUs (AMD EPYC).", "optB88-vdW single point on a slab, with a search for lower electronic states, 2 runs (84 to 89 atoms): 34 to 116 s each on 16 vCPUs (AMD EPYC, Intel Xeon).", "RPBE single point on a slab, with a search for lower electronic states, 2 runs (84 to 89 atoms): 31 to 37 s each on 16 vCPUs (AMD EPYC).", "rev-vdW-DF2 force constants of an adsorbate by finite differences in the DFT code (89 atoms): 452 s on 16 vCPUs (AMD EPYC)."]}